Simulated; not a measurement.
{"formula": "LaMg2Ga2", "space_group": "I4/mmm", "property": "electric field gradients and quadrupole couplings", "method": {"name": "r²SCAN", "program": "dft", "known_error": "In our tests on 74 crystals, 83 quadrupole couplings of various elements lay typically 10% from the measured ones, and within 25% four times in five, though small ones can be far off."}, "notes": ["The gradients are for atoms at rest. Vzz is the tensor's principal value of largest size. A coupling is the size of eQVzz/h, for the isotope's tabulated quadrupole moment Q (Stone, IAEA, INDC(NDS)-0833, 2021)."], "caution": "Some of these results are doubtful; see the notes after them.", "structure": {"cell": {"a": 4.431, "c": 11.662}, "sites": [["La", "2a", 0, 0, 0], ["Mg", "4d", 0, 0.5, 0.25], ["Ga", "4e", 0, 0, 0.394]], "relaxed_in": "r²SCAN", "starting_structure": "a calculated one from the Open Quantum Materials Database"}, "values": {"sites": {"La": {"Vzz_1e21_V_per_m2": 7.87, "asymmetry": 0.0, "isotope": "139La", "quadrupole_coupling_size_MHz": 39.2, "highest_NQR_line_MHz": 8.4}, "Mg": {"Vzz_1e21_V_per_m2": -0.82, "asymmetry": 0.0, "isotope": "25Mg", "quadrupole_coupling_size_MHz": 3.94, "highest_NQR_line_MHz": 1.18}, "Ga": {"Vzz_1e21_V_per_m2": 1.19, "asymmetry": 0.0, "Vzz_axis": "along c (towards a neighbouring Ga)", "isotope": "69Ga", "quadrupole_coupling_size_MHz": 4.91, "highest_NQR_line_MHz": 2.46}}}, "ground_state": {"method": "r²SCAN", "program": "dft", "energy_above_hull_meV_per_atom": 0, "magnetic_order": "none"}, "notes_on_the_results": {"notes": ["By Löwdin's projections, Ga's p orbital along the axis of Vzz holds 0.96 electrons, and the two across it 1.04 each on average. These counts move charge from anions to cations, so they compare only between sites with like neighbours, and to about 0.03 electron. In our tests an imbalance of under 0.2 electron followed the gradient poorly.", "At La and Mg, a coarser mesh of k-points may change the gradient by up to a quarter, or by 0.04 × 10²¹ V/m² where it is small."]}, "run_times": {"this_property": ["r²SCAN single point with electric field gradients (5 atoms, 4,000 k-points): 10 s on 16 vCPUs (AMD EPYC).", "r²SCAN single point with electric field gradients (5 atoms, 1,600 k-points): 15 s on 4 vCPUs (AMD EPYC).", "r²SCAN single point (5 atoms, 864 k-points): 15 s on 4 vCPUs (AMD EPYC).", "Together these used 4.7 vCPU-minutes."]}}